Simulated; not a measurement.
{"formula": "Li2ZnSnSe4", "space_group": "Pc", "property": "Seebeck coefficient against doping and temperature", "of": {"carriers": "electrons"}, "method": {"name": "Boltzmann equation at a constant relaxation time, on HSE06's bands with spin–orbit coupling, as our own script fitted them to its levels and r²SCAN's", "program": "The DFT code and BoltzTraP2 26.3.1", "known_error": "In our only tests with gaps over 1 eV in r²SCAN, on three oxides and TiCoSb, whose gaps reach 2.2 eV, it fell short of all 14 measured coefficients, typically by a third. Our checks add no k-points between the lines that a note describes, so a value can occasionally be off by several times what they show, above all where many bands cross near an edge, as in a supercell."}, "notes": ["Each mass is that of one parabolic band with as many electrons and the same conductivity or Seebeck coefficient.", "The values without an axis are for grains of all orientations side by side. In so low a symmetry the axes are the conductivity's principal ones, which are found anew at each doping and temperature.", "While one sign of carrier conducts, the coefficient depends on how the relaxation time changes with energy, and not on its length. The second set of values has scattering in proportion to the density of states, which in doped crystals missed measurements by more, nearly always falling short, and sometimes had the wrong sign.", "Doping only moves the Fermi level in the static crystal's bands, which is crude at 10²¹ per cm³. Phonon drag and polarons are left out, and whether the crystal can be so doped or so heated isn't calculated.", "The remaining notes are on the crystal's structure and ground state.", "The gap in r²SCAN is typically 20 to 30% too narrow, by our tests."], "structure": {"cell": {"a": 6.732, "b": 7.068, "c": 10.738, "beta": 128.78}, "sites": [["Li", "2a", 0, 0.1598, 0], ["Li", "2a", 0.2534, 0.335, 0.755], ["Zn", "2a", 0.7475, 0.3249, 0.2509], ["Sn", "2a", 0.4995, 0.1729, 0.5028], ["Se", "2a", 0.1166, 0.1822, 0.4982], ["Se", "2a", 0.382, 0.3277, 0.2515], ["Se", "2a", 0.6275, 0.1673, 0.0086], ["Se", "2a", 0.8689, 0.3455, 0.7507]], "relaxed_in": "r²SCAN", "starting_structure": "a measured one from the Crystallography Open Database"}, "values": {"net_doping_per_cm3": [1e+18, 1e+19, 1e+20, 1e+21], "seebeck_coefficient_microvolt_per_K": {"300 K": [-345, -164, -88, -49], "600 K": [-492, -305, -176, -89], "900 K": [-612, -418, -247, -114]}, "seebeck_coefficient_with_scattering_by_density_of_states_microvolt_per_K": {"300 K": [-291, -112, 21, -1], "600 K": [-388, -196, -33, 23], "900 K": [-473, -277, -96, 17]}, "seebeck_coefficient_by_axis_microvolt_per_K": {"best conducting": {"300 K": [-349, -169, -100, -68], "600 K": [-517, -331, -207, -111], "900 K": [-648, -453, -281, -135]}, "second": {"300 K": [-346, -165, -92, null], "600 K": [-490, -302, -168, null], "900 K": [-596, -402, -228, null]}, "third": {"300 K": [-339, -156, -51, -9], "600 K": [-451, -260, -112, -32], "900 K": [-543, -348, -174, -55]}}, "conductivity_over_relaxation_time_1e18_per_ohm_m_s": {"300 K": [0.084, 0.81, 5.8, 28], "600 K": [0.063, 0.6, 4.6, 25], "900 K": [0.041, 0.4, 3.5, 22]}, "conductivity_over_relaxation_time_by_axis_1e18_per_ohm_m_s": {"best conducting": {"300 K": [0.096, 0.93, 7.4, 51], "600 K": [0.078, 0.76, 6.4, 47], "900 K": [0.059, 0.58, 5.4, 42]}, "second": {"300 K": [0.092, 0.88, 6.6, null], "600 K": [0.069, 0.66, 5.1, null], "900 K": [0.043, 0.42, 3.6, null]}, "third": {"300 K": [0.065, 0.61, 3.5, 6.1], "600 K": [0.041, 0.39, 2.4, 5.8], "900 K": [0.021, 0.2, 1.5, 5.1]}}, "fermi_level_above_the_conduction_band_bottom_eV": {"300 K": [-0.04, 0.04, 0.18, 0.33], "600 K": [-0.15, -0.03, 0.12, 0.31], "900 K": [-0.32, -0.14, 0.05, 0.28]}, "conductivity_mass_in_electron_masses": {"300 K": [0.33, 0.35, 0.48, 1.0], "600 K": [0.45, 0.47, 0.61, 1.1], "900 K": [0.69, 0.71, 0.81, 1.3]}, "seebeck_mass_in_electron_masses": {"300 K": [0.31, 0.32, 0.66, 1.6], "600 K": [0.5, 0.53, 0.84, 1.6], "900 K": [0.84, 0.86, 1.0, 1.4]}, "highest_power_factor_over_relaxation_time_1e10_W_per_m_K2_s": {"300 K": 9.7, "600 K": 23, "900 K": 32}, "doping_at_that_power_factor_per_cm3": {"300 K": 4e+20, "600 K": 5e+20, "900 K": 5e+20}, "seebeck_coefficient_at_that_power_factor_microvolt_per_K": {"300 K": -78, "600 K": -117, "900 K": -150}, "with_a_coefficient_of_at_least_100_microvolt_per_K": {"highest_power_factor_over_relaxation_time_1e10_W_per_m_K2_s": {"300 K": 2.4}, "doping_at_that_power_factor_per_cm3": {"300 K": 3e+19}, "seebeck_coefficient_at_that_power_factor_microvolt_per_K": {"300 K": -100}}, "gap_of_these_bands_eV": 2.47}, "ground_state": {"method": "r²SCAN", "program": "dft", "energy_above_hull_meV_per_atom": 0, "magnetic_order": "none"}, "notes_on_the_results": {"notes": ["The bands are r²SCAN's, corrected by a fit to HSE06's own levels at 36 k-points. Near the edges the fit misses a point that is left out of it by about 2 meV, on average.", "The bands have a gap of 2.47 eV, against a gap of 1.97 eV in r²SCAN with spin–orbit coupling.", "Within 0.3 eV of their bottom, the conduction bands have minima at Γ (one valley), at a point near k = (0.35, 0, −0.35) (2 valleys, in one spin–orbit branch, 0.18 eV higher), at a point near k = (0.35, 0, −0.35) (2 valleys, in one spin–orbit branch, 0.20 eV higher), at a point near k = (0.37, 0.5, −0.39) (2 valleys, in one spin–orbit branch, 0.26 eV higher) and further off at other points. Here k is in the reciprocal axes of the conventional cell. Valleys with a barrier of under 15 meV between them count as one. Where the coupling parts the spins, a valley that is named for a point may lie beside it. Where two bands cross, the interpolation can make the crossing look like a valley.", "The sums count the calculated bands' states within 1.2 eV of the band edges, with BoltzTraP2's limit on the Fermi function's argument (fd._FD_XMAX) set to 60. For the second set, our script finds the mean squared velocity at each energy in bins of 0.005 meV, on up to eight randomly shifted k-meshes.", "BoltzTraP2 interpolated the bands from 540 k-points that symmetry leaves distinct, and misses further points near the edges by about 1 meV. The crystal's lattice planes lie up to 8.4 Å apart, so each k-point near a band edge was put on a line of 12 across the zone, at right angles to those planes. As a check, the sums were repeated with lines of half as many, and with a Fourier series that is smoother from one line to the next, each time with other random shifts. That changes the given tables of Seebeck coefficients and conductivities by 5% or less, with a coefficient's size taken as at least 86 μV/K and at most 500. Any that it changes by over 5%, or doesn't give, is null, as is an axis's coefficient wherever its conductivity is. So is any mass or power factor that rests on one, or itself changes by over 10%, or whose best doping isn't settled.", "The highest power factor is sought among the dopings of 10¹⁷ to 10²¹ per cm³ that give the coefficient the carriers' own sign, and leave the Fermi level within 0.5 eV of the gap. At 300 K its coefficient is under 100 μV/K in size, so the carriers' own conduction of heat would leave a poor thermoelectric."]}, "run_times": {"this_property": ["r²SCAN+SOC single point with band energies, 6 runs (16 atoms, 36 k-points): from 34 s (bands at 4 k-points) to 1.9 min (bands at 66 k-points) on 16 vCPUs (Intel Xeon), summing to 6.9 min.", "Gaussian-process model of a hybrid's correction to the bands, 3 runs: 1 to 2 s each on 4 vCPUs (AMD EPYC), summing to 5 s.", "HSE06+SOC single point with band energies, 4 runs (16 atoms, 12 k-points, light settings): from 3.9 min (bands at 9 k-points) to 4.2 min (bands at 6 k-points) on 32 vCPUs (Intel Xeon), summing to 16 min.", "r²SCAN+SOC single point with band energies, 5 runs (16 atoms, 36 k-points): from 73 s to 5.9 min (both of those: bands at 77 k-points) on 16 vCPUs (Intel Xeon), summing to 15 min.", "BoltzTraP2, band interpolation and Boltzmann transport, 3 runs (16 atoms, 20 bands): from 17 s (540 irreducible k-points) to 20 s (351 irreducible k-points) on 4 vCPUs (AMD EPYC), summing to 57 s.", "BoltzTraP2, band interpolation and search for valleys (16 atoms, 20 bands, 160 irreducible k-points): 4 s on 4 vCPUs (AMD EPYC).", "Together these used 15 vCPU-hours."]}}